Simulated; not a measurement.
{"formula": "Mg2IrGa3", "space_group": "R-3m", "property": "relaxed structure and formation energy", "method": {"name": "r²SCAN", "program": "dft", "known_error": "On alloys and other crystals with few anions or none in our tests, it missed measured formation enthalpies by 0.05 eV per atom and volumes by 1.5% on average. Its competing phases and elements may have used any of our builds. Put on one zero, their energies agreed within 0.13 meV per atom in nine of ten, but about one magnetic run in fifty ended in another state."}, "notes": ["A learned potential took the relaxation's first steps, and DFT finished it. No distortion of lower symmetry was looked for, except any that an order of spins or orbitals brings, so the crystal may be unstable against one.", "The values with spin–orbit coupling rest on a further run, with no atom moved. All the others leave it out.", "The hull is built from a list of measured and predicted phases of these elements, in the same method. Most of those were relaxed by a learned potential and then loosely by DFT, which in a few left the potential's cell as it was.", "In our tests the cohesive energies of 22 transition metals missed by 0.4 eV per atom on average, and a compound carries its elements' errors in proportion.", "The states at the Fermi level are averaged over about 0.1 eV.", "The formation energy is relative to hcp Mg, fcc Ir and α-Ga."], "structure": {"cell": {"a": 5.214, "c": 12.536}, "sites": [["Mg", "6c", 0, 0, 0.3702], ["Ir", "3a", 0, 0, 0], ["Ga", "9d", 0.5, 0, 0.5]], "relaxed_in": "r²SCAN", "before_relaxation": {"source": "a calculated one from the Alexandria database", "space_group": "R-3m", "cell": {"a": 5.284, "c": 12.619}, "sites": [["Mg", "6c", 0, 0, 0.3704], ["Ir", "3a", 0, 0, 0], ["Ga", "9d", 0.5, 0, 0.5]]}}, "values": {"formation_energy_eV_per_atom": -0.352, "energy_above_hull_meV_per_atom": 72, "cohesive_energy_eV_per_atom": 3.53, "band_gap_eV": 0.0, "states_at_fermi_level_per_eV_per_atom": 0.35, "unenhanced_sommerfeld_coefficient_mJ_per_K2_per_mol_of_atoms": 0.82, "density_g_per_cm3": 7.6, "volume_Å3_per_atom": 16.4, "magnetic_order": "none", "formation_energy_with_spin_orbit_eV_per_atom": -0.344, "band_gap_with_spin_orbit_eV": 0.0, "states_at_fermi_level_with_spin_orbit_per_eV_per_atom": 0.34, "dimensions_of_bonding": 3, "is_polar": false, "nearest_neighbours_Å": {"Ir–Ga": 2.57, "Mg–Ga": 2.96}, "neighbours": {"Mg": "9 Ga (3 at 2.96 and 6 at 3.07 Å), 3 Ir at 3.05 Å and 4 Mg (3 at 3.15 and 1 at 3.25 Å)", "Ir": "6 Ga at 2.57 Å and 6 Mg at 3.05 Å [icosahedron]", "Ga": "2 Ir at 2.57 Å, 4 Ga at 2.61 Å and 6 Mg (2 at 2.96 and 4 at 3.07 Å) [icosahedron]"}, "lowest_mixture_of_other_formulas": [{"formula": "MgIrGa2", "space_group": "P2_1/c", "share_of_atoms": 0.667, "formation_energy_eV_per_atom": -0.549, "structure_is_by_analogy": true}, {"formula": "MgGa", "space_group": "Cmcm", "share_of_atoms": 0.333, "formation_energy_eV_per_atom": -0.173, "structure_is_by_analogy": true}], "energy_above_that_mixture_meV_per_atom": 72}, "notes_on_the_results": {"notes": ["Another structure of this formula, one from Alexandria in space group P6_3/mmc, lies 59 meV per atom below the crystal. That structure has a formation energy of −0.411 eV per atom and 16.4 Å³ per atom, and is listed with 12 atoms in its primitive cell. On its own mesh of k-points, that structure's gap is zero in r²SCAN.", "No lower state came from starting with parallel or opposed spins."]}, "run_times": {"relaxation_and_ground_state": ["The learned potential PET-MAD, first guess at the structure, which DFT may not use (6 atoms): 6 s on 4 vCPUs (AMD EPYC).", "r²SCAN single point, 8 runs: from 4 s (6 atoms, 432 k-points, light settings) to 14 s (6 atoms, 1,024 k-points) on 4 vCPUs, summing to 69 s.", "r²SCAN single point, 2 runs (12 atoms, spin-polarised, light settings): 12 s (200 k-points) and 18 s (216 k-points) on 16 vCPUs (Intel Xeon).", "r²SCAN relaxation (6 atoms, 7×7×7 k-mesh, 5 steps): 14 s on 4 vCPUs (Intel Xeon).", "r²SCAN single point with band energies (6 atoms, 8×8×8 k-mesh, bands at 247 k-points): 19 s on 4 vCPUs (Intel Xeon).", "r²SCAN single point with density of states (6 atoms, 6×6×6 k-mesh, 12×12×12 k-mesh for the density of states): 7 s on 4 vCPUs (AMD EPYC).", "r²SCAN+SOC single point with density of states (6 atoms, 6×6×6 k-mesh, 12×12×12 k-mesh for the density of states): 15 s on 16 vCPUs (Intel Xeon).", "Together these used 20 vCPU-minutes."]}}